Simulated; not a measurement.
{"material": "IrSn₂ on Ge(001)", "family": "metallic compounds on silicon and germanium", "design": {"semiconductor": "Ge", "face": "(001)", "contact": "IrSn2"}, "name": "IrSn₂ on Ge(001)", "semiconductor": "Ge", "semiconductor_face": "(001)", "contact": "IrSn2", "contact_structure": "relaxed from COD 9009019", "contact_space_group": "Fm-3m", "spin": "none, so any magnetic order is left out", "terminating_element": null, "segregated_element": null, "method": "Periodic cells of alternating semiconductor and contact, each with two interfaces and its own orientation of the contact, which takes the strain. The learned potential PET-MAD chose each cell's endings and arrangement. Our DFT code then relaxed all but the semiconductor's middle in r²SCAN (PAW, 480 eV). A barrier joins r²SCAN's Fermi level to the bulk's HSE06 band edges through the electrostatic potential in that middle, with spin–orbit coupling in the valence edge. It and the interface energy are means of the cell's two interfaces. The interface energy is against the bulk semiconductor and the strained contact, whose strain energy is the learned potential's, at the chemical potentials given, which are in the middle of any range that is left free, and against the pure element for any added atoms. That with no reservoir has each cell at the potentials that favour it least, of those that the two crystals allow. A relaxation has settled once its forces are under 0.12 eV/Å and the next step promises under 0.03 eV, or once they are under 0.35 eV/Å and two steps have gained under 0.03 eV.", "check_against_measurements": {"summary": "This method failed its comparison with measurements on such contacts. Against published barriers of 12 compound contacts on Si and Ge, half of them sputtered nitrides and most with one reading, it was 0.30 eV off (root mean square). The difference between two contacts was 0.36 eV off, which is worse than the 0.26 eV of predicting none, and had the right sign in only 7 of 18 pairs that differ by 0.2 eV or more. Three of the nitrides, including the worst miss, had an amorphous layer at the interface, which the calculation lacks, but it fails without them too. SiGe and interface energies are unchecked. So these values are this method's, and aren't known to be a real contact's.", "properties": {}}, "known_limit": "In the comparison with measurements, six of the seven contacts on Ge whose electron barriers were calculated under 0.35 eV measure 0.49 to 0.60 eV. So a low calculated electron barrier on Ge, or a high one for holes, is probably not a real contact's.", "notes": ["with one cell, the barrier is that of the arrangement found, and another search could give a different one", "every interface is clean and at 0 K; the search lets the outer 3 to 4 Å of each crystal mix, which for a reactive metal can take up most or all of the contact, as that may be only 11 Å thick", "the search is short and can miss the lowest arrangement, and the barriers have no image lowering or band bending", "the k-mesh is shifted to leave out the zone's centre, so states at a band's very edge aren't sampled; a negative barrier means that the Fermi level lies in the band, and its size is rough", "VASP supplied the band edges' small steps from the k-mesh to the true extrema, and the spin–orbit shift"], "caution": "Some of these results are doubtful; see the notes after them.", "electron_barrier_eV": 0.81, "hole_barrier_eV": -0.16, "hse06_band_gap_eV": 0.65, "interface_energy_J_per_m2": 0.85, "interface_energy_with_no_reservoir_J_per_m2": 1.02, "values_are": "means over the cells", "cells_without_a_result": 0, "barrier_standard_error_eV": 0.14, "barrier_standard_error_is": "from the 0.14 eV by which such a contact's cells usually scatter", "chemical_potentials_against_the_elements_eV": {"Ge": 0.0, "Ir": -0.57, "Sn": -0.29}, "cells": [{"contact_face": "(100)", "contact_strains_percent": [-0.3, -0.3], "area_angstrom2": 80.5, "formula": "Ge75Ir17Sn40", "electron_barrier_eV": 0.81, "hole_barrier_eV": -0.16, "interface_energy_J_per_m2": 0.85, "rough_electron_barriers_at_the_semiconductors_upper_and_lower_faces_from_the_field_in_its_middle_eV": [0.69, 0.94], "k_mesh": [4, 4, 1], "largest_force_eV_per_angstrom": 0.084, "relaxation_settled": true, "thickest_mixed_layer_angstrom": 0.4, "contact_atoms": 57, "contact_atoms_over_3.6_angstrom_from_the_semiconductors": 43, "structure_from_the_learned_potential": {"lattice_angstrom": [[4.013, 8.027, 0.0], [-8.027, 4.013, 0.0], [-1.721, 4.921, 37.394]], "species": ["Sn", "Sn", "Sn", "Sn", "Sn", "Sn", "Sn", "Sn", "Ir", "Ir", "Ir", "Ir", "Sn", "Sn", "Sn", "Sn", "Sn", "Sn", "Sn", "Sn", "Ge", "Ir", "Ge", "Ge", "Ge", "Ge", "Ge", "Ge", "Ge", "Ge", "Ge", "Ge", "Ge", "Ge", "Ge", "Ge", "Ge", "Ge", "Ge", "Ge", "Ge", "Ge", "Ge", "Ge", "Ge", "Ge", "Ge", "Ge", "Ge", "Ge", "Ge", "Ge", "Ge", "Ge", "Ge", "Ge", "Ge", "Ge", "Ge", "Ge", "Ge", "Ge", "Ge", "Ge", "Ge", "Ge", "Ge", "Ge", "Ge", "Ge", "Ge", "Ge", "Ge", "Ge", "Ge", "Ge", "Ge", "Ge", "Ge", "Ge", "Ge", "Ge", "Ge", "Ge", "Ge", "Ge", "Ge", "Ge", "Ge", "Ge", "Ge", "Ge", "Ge", "Ge", "Ge", "Ge", "Sn", "Sn", "Sn", "Sn", "Sn", "Sn", "Sn", "Sn", "Ir", "Ir", "Ir", "Ir", "Sn", "Sn", "Sn", "Sn", "Sn", "Sn", "Sn", "Sn", "Ir", "Ir", "Ir", "Ir", "Sn", "Sn", "Sn", "Sn", "Sn", "Sn", "Sn", "Sn", "Ir", "Ir", "Ir", "Ir"], "cartesian_positions_angstrom": [[-0.643, 8.133, -15.588], [0.426, 5.074, -15.554], [-2.646, 4.038, -15.554], [-3.681, 7.076, -15.514], [-5.692, 3.112, -15.459], [-4.627, 10.084, -15.469], [-6.693, 6.061, -15.458], [-1.631, 1.041, -15.444], [-1.633, 6.068, -14.077], [-3.671, 2.113, -13.878], [-5.626, 8.032, -13.828], [-7.705, 4.046, -13.682], [0.024, 7.774, -12.649], [-0.001, 4.337, -12.589], [-3.256, 4.467, -12.44], [2.714, 6.314, -12.394], [-1.976, 10.346, -12.368], [-6.059, 5.75, -12.369], [-3.263, 7.655, -12.364], [-1.408, 1.775, -12.306], [-0.334, 6.049, -10.587], [-2.726, 6.026, -10.19], [-2.617, 1.97, -9.82], [-1.217, 10.048, -9.808], [-5.188, 6.005, -9.818], [1.99, 6.055, -9.804], [-2.082, 7.901, -8.728], [-2.175, 4.159, -8.675], [-5.886, 4.025, -8.498], [-5.962, 7.978, -8.521], [1.981, 8.061, -8.425], [-0.069, 4.003, -7.243], [-7.969, 4.053, -7.138], [-0.098, 7.944, -7.113], [-3.971, 8.103, -7.096], [-3.977, 4.014, -6.988], [-0.009, 9.976, -5.674], [-4.002, 6.073, -5.666], [-4.003, 10.087, -5.677], [0.0, 2.047, -5.718], [-0.009, 5.955, -5.697], [2.007, 6.02, -4.257], [-2.007, 2.007, -4.257], [-2.007, 6.02, -4.257], [-2.007, 10.033, -4.257], [-6.02, 6.02, -4.257], [2.007, 8.027, -2.838], [-2.007, 4.013, -2.838], [-2.007, 8.027, -2.838], [-6.02, 4.013, -2.838], [-6.02, 8.027, -2.838], [-4.013, 8.027, -1.419], [0.0, 0.0, -1.419], [0.0, 4.013, -1.419], [0.0, 8.027, -1.419], [-4.013, 4.013, -1.419], [-4.013, 10.033, 0.0], [0.0, 2.007, 0.0], [0.0, 6.02, 0.0], [0.0, 10.033, 0.0], [-4.013, 6.02, 0.0], [-2.007, 6.02, 1.419], [-2.007, 10.033, 1.419], [-6.02, 6.02, 1.419], [2.007, 6.02, 1.419], [-2.007, 2.007, 1.419], [-2.007, 8.027, 2.838], [-6.02, 4.013, 2.838], [-6.02, 8.027, 2.838], [2.007, 8.027, 2.838], [-2.007, 4.013, 2.838], [0.0, 4.013, 4.257], [0.0, 8.027, 4.257], [-4.013, 4.013, 4.257], [-4.013, 8.027, 4.257], [0.0, 0.0, 4.257], [-0.084, 6.026, 5.643], [0.05, 10.034, 5.694], [-4.11, 6.015, 5.68], [-3.924, 10.04, 5.673], [0.012, 1.992, 5.738], [1.997, 6.024, 6.91], [-2.126, 6.038, 7.076], [-1.993, 2.002, 7.182], [-1.899, 10.067, 7.179], [-6.035, 5.973, 7.248], [-5.995, 8.14, 8.44], [1.956, 7.906, 8.467], [-2.007, 4.07, 8.547], [-2.043, 8.016, 8.572], [-5.917, 3.971, 8.796], [0.045, 4.698, 9.743], [-0.039, 7.221, 9.785], [-4.103, 11.304, 9.81], [-4.071, 8.769, 9.827], [-3.759, 4.056, 10.294], [-2.789, 2.349, 12.385], [-0.041, 4.307, 12.384], [-4.662, 8.222, 12.395], [0.014, 7.707, 12.398], [3.409, 7.652, 12.413], [-6.016, 5.58, 12.455], [-2.719, 5.58, 12.479], [-1.943, 10.312, 12.522], [1.694, 5.971, 13.724], [-0.38, 1.978, 13.758], [-2.34, 7.931, 13.83], [-4.352, 3.977, 14.01], [0.684, 3.972, 15.442], [-4.35, 9.011, 15.452], [2.633, 7.993, 15.452], [-0.329, 6.94, 15.457], [-6.415, 4.986, 15.482], [-2.318, 2.973, 15.489], [-1.354, 9.95, 15.509], [-3.375, 6.002, 15.534], [-1.329, 4.971, 17.069], [-5.378, 7.007, 17.083], [0.652, 8.975, 17.072], [-3.38, 11.007, 17.075], [-0.353, 6.984, 18.68], [-4.372, 9.001, 18.686], [-2.358, 2.972, 18.676], [-6.371, 4.988, 18.669], [-3.352, 5.989, 18.691], [0.652, 3.983, 18.691], [-1.356, 9.999, 18.679], [2.652, 7.995, 18.694], [-0.362, 1.996, 20.296], [-4.335, 3.99, 20.292], [1.623, 5.985, 20.307], [-2.345, 7.973, 20.294]]}, "structure_relaxed_in_r2scan": {"lattice_angstrom": [[4.013, 8.027, 0.0], [-8.027, 4.013, 0.0], [-1.755, 4.89, 37.457]], "species": ["Sn", "Sn", "Sn", "Sn", "Sn", "Sn", "Sn", "Sn", "Ir", "Ir", "Ir", "Ir", "Sn", "Sn", "Sn", "Sn", "Sn", "Sn", "Sn", "Sn", "Ge", "Ir", "Ge", "Ge", "Ge", "Ge", "Ge", "Ge", "Ge", "Ge", "Ge", "Ge", "Ge", "Ge", "Ge", "Ge", "Ge", "Ge", "Ge", "Ge", "Ge", "Ge", "Ge", "Ge", "Ge", "Ge", "Ge", "Ge", "Ge", "Ge", "Ge", "Ge", "Ge", "Ge", "Ge", "Ge", "Ge", "Ge", "Ge", "Ge", "Ge", "Ge", "Ge", "Ge", "Ge", "Ge", "Ge", "Ge", "Ge", "Ge", "Ge", "Ge", "Ge", "Ge", "Ge", "Ge", "Ge", "Ge", "Ge", "Ge", "Ge", "Ge", "Ge", "Ge", "Ge", "Ge", "Ge", "Ge", "Ge", "Ge", "Ge", "Ge", "Ge", "Ge", "Ge", "Ge", "Sn", "Sn", "Sn", "Sn", "Sn", "Sn", "Sn", "Sn", "Ir", "Ir", "Ir", "Ir", "Sn", "Sn", "Sn", "Sn", "Sn", "Sn", "Sn", "Sn", "Ir", "Ir", "Ir", "Ir", "Sn", "Sn", "Sn", "Sn", "Sn", "Sn", "Sn", "Sn", "Ir", "Ir", "Ir", "Ir"], "cartesian_positions_angstrom": [[-0.623, 8.168, -15.669], [0.442, 5.062, -15.606], [-2.664, 4.063, -15.636], [-3.691, 7.113, -15.577], [-5.726, 3.119, -15.486], [-4.664, 10.115, -15.48], [-6.683, 6.05, -15.485], [-1.624, 1.082, -15.453], [-1.62, 6.095, -14.208], [-3.673, 2.159, -13.951], [-5.627, 8.018, -13.869], [-7.75, 4.069, -13.687], [-0.298, 7.932, -12.658], [0.024, 4.427, -12.626], [-3.011, 4.378, -12.455], [3.073, 6.124, -12.297], [-1.872, 10.545, -12.283], [-6.337, 5.903, -12.27], [-3.3, 7.564, -12.39], [-1.5, 1.691, -12.235], [-0.309, 6.132, -10.611], [-2.692, 6.012, -10.21], [-2.62, 1.993, -9.729], [-1.213, 10.019, -9.735], [-5.143, 5.965, -9.78], [1.976, 6.074, -9.786], [-2.083, 7.864, -8.681], [-2.173, 4.182, -8.619], [-5.91, 4.01, -8.474], [-5.982, 7.957, -8.532], [2.0, 8.073, -8.388], [-0.074, 3.999, -7.224], [-7.964, 4.045, -7.104], [-0.093, 7.927, -7.101], [-3.986, 8.092, -7.096], [-3.986, 4.017, -6.967], [-0.011, 9.972, -5.673], [-4.006, 6.074, -5.656], [-4.006, 10.072, -5.67], [0.002, 2.043, -5.702], [-0.003, 5.948, -5.684], [2.007, 6.02, -4.257], [-2.007, 2.007, -4.257], [-2.007, 6.02, -4.257], [-2.007, 10.033, -4.257], [-6.02, 6.02, -4.257], [2.007, 8.027, -2.838], [-2.007, 4.013, -2.838], [-2.007, 8.027, -2.838], [-6.02, 4.013, -2.838], [-6.02, 8.027, -2.838], [-4.013, 8.027, -1.419], [0.0, 0.0, -1.419], [0.0, 4.013, -1.419], [0.0, 8.027, -1.419], [-4.013, 4.013, -1.419], [-4.013, 10.033, 0.0], [0.0, 2.007, 0.0], [0.0, 6.02, 0.0], [0.0, 10.033, 0.0], [-4.013, 6.02, 0.0], [-2.007, 6.02, 1.419], [-2.007, 10.033, 1.419], [-6.02, 6.02, 1.419], [2.007, 6.02, 1.419], [-2.007, 2.007, 1.419], [-2.007, 8.027, 2.838], [-6.02, 4.013, 2.838], [-6.02, 8.027, 2.838], [2.007, 8.027, 2.838], [-2.007, 4.013, 2.838], [0.0, 4.013, 4.257], [0.0, 8.027, 4.257], [-4.013, 4.013, 4.257], [-4.013, 8.027, 4.257], [0.0, 0.0, 4.257], [-0.058, 6.031, 5.636], [0.06, 10.037, 5.678], [-4.082, 6.012, 5.664], [-3.919, 10.046, 5.676], [0.036, 1.989, 5.724], [2.009, 6.035, 6.912], [-2.095, 6.057, 7.038], [-1.971, 2.001, 7.14], [-1.881, 10.045, 7.162], [-6.002, 5.987, 7.227], [-5.964, 8.14, 8.422], [1.971, 7.933, 8.451], [-1.964, 4.075, 8.465], [-2.024, 8.011, 8.558], [-5.896, 3.971, 8.756], [0.063, 4.7, 9.69], [-0.018, 7.218, 9.75], [-4.069, 11.32, 9.776], [-4.046, 8.798, 9.793], [-3.689, 4.05, 10.194], [-2.845, 2.361, 12.348], [-0.029, 4.299, 12.342], [-4.695, 8.272, 12.348], [-0.035, 7.667, 12.371], [3.27, 7.713, 12.359], [-6.09, 5.614, 12.504], [-2.818, 5.598, 12.397], [-1.962, 10.243, 12.538], [1.665, 5.976, 13.748], [-0.439, 2.0, 13.77], [-2.399, 7.886, 13.842], [-4.427, 3.984, 13.95], [0.623, 3.977, 15.443], [-4.408, 8.984, 15.459], [2.605, 7.982, 15.459], [-0.364, 6.948, 15.462], [-6.465, 4.985, 15.507], [-2.392, 2.959, 15.481], [-1.404, 9.948, 15.54], [-3.435, 5.978, 15.533], [-1.394, 4.96, 17.073], [-5.431, 6.994, 17.09], [0.617, 8.971, 17.074], [-3.429, 10.992, 17.089], [-0.384, 6.973, 18.673], [-4.42, 8.982, 18.688], [-2.407, 2.963, 18.68], [-6.415, 4.977, 18.682], [-3.405, 5.98, 18.699], [0.604, 3.97, 18.691], [-1.398, 9.98, 18.69], [2.604, 7.982, 18.69], [-0.433, 2.002, 20.325], [-4.354, 3.982, 20.327], [1.571, 5.97, 20.325], [-2.366, 7.94, 20.322]]}}], "notes_on_the_results": {"notes": ["at hole barriers under 0.02 eV the Fermi level is inside r²SCAN's own valence band, whose holes may hold the barrier up", "the search could add or remove atoms at the chemical potentials given, as if from a reservoir, and the interface energy includes what that gained; had the two crystals been their only source, with pure elements left over, the same cells would give 1.02 J/m², or less if those elements reacted in turn"]}, "run_times": ["structure search with the learned potential PET-MAD (132 atoms): 500 s on 16 vCPUs (AMD EPYC).", "r²SCAN relaxation in our DFT code (132 atoms): 348 s on 16 vCPUs (Intel Xeon).", "r²SCAN single point in our DFT code (132 atoms): 234 s on 60 vCPUs (AMD EPYC)."]}